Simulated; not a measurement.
{"material": "amorphous Ti₀.₇Al₀.₃O₁.₈₅ on 4H-SiC", "family": "amorphous insulators on GaN and silicon carbide", "design": {"channel": "4H-SiC", "host": "Ti", "guest": "Al", "share": 0.3, "nitrogen": 0}, "what": "band alignment of amorphous Ti₀.₇Al₀.₃O₁.₈₅ on 4H-SiC(0001)", "method": "The line-up is the mean of 10 stacks in r²SCAN, and the insulator's edges are the median of 6 vibrating cells in dielectric-dependent PBE0. All were quenched with the learned potential PET-MAD. The channel's edges are HSE06's, with spin–orbit coupling. The code is our DFT code, but for the channel's lattice and spin–orbit shift and the permittivity, which are VASP's. The interfaces are abrupt, with no interlayer. A stack has a gap if r²SCAN gives it over 0.3 eV at its one k-point. The others are averaged in, and the barriers are unsound if they are the majority. VASP is version 6.6.1, in our patched build r9 for the channel, and our patched build r10 for the permittivity. Stacks and cells of the glass are tested by their structures, with limits of our own, and those that fail are left out of the means. A stack fails if no chain of bonds leads through its insulator, if it holds a molecule of N₂, or if it partly crystallised. A cell of the glass fails for either of the last two reasons, and also counts as partly crystallised if neighbouring cations' bond-order vectors q₆ overlap by over 0.5 on average. One with a bond between two anions is also run in r²SCAN on 2×2×2 k-points, and fails unless it has a gap of at least 0.5 eV there. Any that fail several tests are counted under only one. The method's own check against measurements was made without these tests. In 5 of the 6 cells of the glass that count, the conduction edge passes over a different number of empty levels in the snapshot than at rest, so its shift with the vibrations is partly a change of level. PET-MAD gives forces in two ways, as the gradient of its energy and by a quicker direct prediction, which needn't agree with it. The glass alone was quenched with the gradient. The stacks, and the glasses in the method's own check against measurements, were quenched with the direct forces. On average, the middles of the stacks' films are 97% as dense as the glass. The optical permittivity is from r²SCAN in VASP.", "check_against_measurements": {"summary": "Barriers for holes were compared with 18 photoemission values from three groups, mostly of simple oxides on GaN. A change of insulator within one group's values was 0.63 eV off, against 1.03 eV for predicting no change, but among the metal oxides alone it was hardly better than predicting no change. Barriers for electrons failed the same check (1.6 eV off, no better than no change), and oxynitrides, the interface's own dipole and the other properties are unchecked.", "properties": {"barrier for holes": {"bar": "missed, with an error in a change of 0.63 eV, where 0.5 was allowed and predicting no change gives 1.03", "least_change_taken_as_resolved": "0.65 eV"}}, "failed": {"barrier for electrons": "an error in a change of 1.63 eV, against a bar of 0.50 and 1.60 for predicting no change"}}, "known_limit": "Against 12 measured cases on GaN and SiC, ten of this method's conduction edges were within about 0.8 eV, as often high as low. MgO's was about 3 eV too low, and that of an oxide of Al and Ti 1.5 eV too high. So a change in the barrier for electrons between insulators was no better than predicting none.", "caveats": ["By our own rule, a cell is partly crystallised if its cations' strongest Bragg peak is over half a perfect crystal's. Glassy ones have 0.15 to 0.4 of it, and some lie between.", "The hybrid's gaps of these glasses can miss those of real films by about 2 eV either way. Silica's is 9.9 eV against a measured 8.9 (Afanas'ev and Stesmans, 2000), and MgO's barriers on GaN are 2.3 eV for holes and 0.1 for electrons, against a measured 1.2 and 2.8 (Supardan and colleagues, 2019)."], "why_null": "On GaN, this method put the conduction edge about 3 eV too low for MgO, and 1.5 eV too high for an oxide of Al and Ti, so it gives no barrier for electrons for insulators like those.", "percent_of_stacks_with_a_gap": 100.0, "channel_gap_ev": 3.137, "values": {"electron_barrier_ev": null, "hole_barrier_ev": 2.335, "insulator_gap_ev": 5.317, "density_g_cm3": 3.023, "optical_permittivity": 3.773}, "standard_errors_of_sampling": {"electron_barrier_ev": null, "hole_barrier_ev": 0.121, "insulator_gap_ev": 0.141, "density_g_cm3": 0.06, "optical_permittivity": 0.064}, "tests_of_the_structures": {"stacks": {"calculated": 10, "passed": 10}, "cells_of_the_glass": {"calculated": 6, "passed": 6}}, "definitions": "The barrier for holes is the channel's valence edge less the insulator's, and that for electrons is the insulator's conduction edge less the channel's. By our own rule, the glass's valence edge passes over one filled level for every 20 anions, which in oxides usually puts it 0.2 to 0.7 eV under the highest, and with nitrogen can put it further. Its conduction edge passes over up to as many empty levels that are spread over fewer than ten atoms.", "run_times": ["r²SCAN and HSE06 on the channel's crystal in our DFT code (8 atoms): 8 s on 16 vCPUs (Intel Xeon).", "melt and quench of the insulator on the channel with PET-MAD, 10 runs (277 atoms): 610 to 2,053 s each on 16 vCPUs (AMD EPYC, Intel Xeon).", "r²SCAN relaxation of the stack in our DFT code, 10 runs (373 atoms): 211 to 459 s each on 16 vCPUs (AMD EPYC, Intel Xeon).", "melt, quench and vibrations of the glass with PET-MAD, on its energy's gradient, 6 runs (114 atoms): 4,438 to 4,756 s each on 4 vCPUs (AMD EPYC).", "r²SCAN relaxation of the glass in our DFT code, 6 runs (114 atoms): 216 to 550 s each on 16 vCPUs (AMD EPYC, Intel Xeon).", "levels of the glass in our DFT code, once with HSE06 and twice with dielectric-dependent PBE0, 6 runs (114 atoms): 362 to 529 s each on 16 vCPUs (AMD EPYC, Intel Xeon)."]}